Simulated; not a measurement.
{"film": "amorphous Ga–Zn oxide (Ga:Zn = 5:1)", "defect": "one Cl in place of an O", "series": "Cl atoms in place of O in amorphous Ga–Zn oxide (Ga:Zn = 5:1), from site to site", "method": "Plane-wave PAW DFT in our DFT code, at the one k-point (¼, ¼, ¼) and at the film's own fixed lattice. r²SCAN found the structures, with the middle of a smooth cutoff at 330 eV in the searches and then at 540 eV. HSE06, DD-PBE0 and HISS are single points at those structures, at 510 eV. DD-PBE0 has 1/ε∞ = 0.309 of exact exchange, by the film's calculated ε∞, and HISS is a double range-separated hybrid. An even number of electrons was relaxed without spin, and then tested for a lower magnetic state in r²SCAN, but not in the hybrids. \"HSE06, relaxed\" is no single point, but has each structure converged again in HSE06. At each charge DFT relaxed starting structures about the site. Where a first round of those gave a form of the wanted sort, with an even number of electrons, a learned potential proposed more. The lowest form of that sort was taken, which needn't be the lowest in the cell. Where hops were searched, it then settled, step by step, into any lower minimum that it reaches with its charge kept, either over less than 0.2 eV or, if that minimum is no hop away, by a way no higher than its lowest hop. The film wasn't annealed about it. At +1 it's the ion Cl⁻ at the chosen O's site, or within 2.5 Å of it. At −1, r²SCAN searched for a form that traps two further electrons on metals, of which one lies within 4.2 Å of that site or of the ion. Where there is none, or the level (+1/−1) lies over the conduction edge, it's a shallow donor as far as this search shows, and any such trap is at most metastable. Its starts had the ion at or beside its site, so that form and level are for an ion that has had no time to diffuse away. Parting into a neutral vacancy and a distant ion is often lower, and is estimated apart, where both were calculated. That adds the vacancy's formation energy to that of the added ion that is its cell's lowest in r²SCAN, with no interaction or barrier. Charge 0 wasn't searched, since all three traps of one electron that we tested gave it to the band in a larger cell. A formation energy has the Fermi level at the same method's conduction edge, counts Cl from ½Cl₂ and O from ½O₂ at rest, and has Kumagai and Oba's correction for a charge's images. A level (q/q′) is the Fermi level at which those charges' lowest forms tie. Unless they say otherwise, levels are counted from the same method's conduction edge in the perfect cell, with its atoms at rest, so a positive one is in the band. The valence edge is that cell's highest filled level, and a level under it means that the holes would rather be in the band. Two charges' forms may lie at different places, and what is calculated from both then includes the energy of that move. The edges are from a 2×2×2 mesh through Γ. Electrons that spread over more than a quarter of the atoms are the band's, and give no value. Atoms' charges and spins, lengths and harmonic wavenumbers are r²SCAN's, the last with all but the defect's own atoms held. A free energy adds the ideal gases, those atoms' modes and an O₂'s spin states, less the chosen O's three modes for each O of the film that those atoms include or replace, and no other change in the film's vibrations or edges. To see whether the glass itself had relaxed, each of r²SCAN's forms was undone and relaxed, which can miss a gain. A form one hop away wasn't, and may include one. It's the end of a hop that was recorded, and others may end lower. In, Ga and Zn count as bonded to O, F or N within 2.65, 2.35 and 2.5 Å, and to Cl within 0.35 more. Two anions are bonded within 2.1 Å, or 2.3 with Cl. A metal's count of O leaves out an added O₂. Its bond to O is broken or made if it passes that length by 0.15 Å on both sides. Coordinates are in Å from the middle of the defect's anions, or from the O that has most of a lone hole, as are a form's distances to the chosen site and to other forms. The film's change leaves out any atom that is added or taken out, with its bonds.", "film's_making": "The film is modelled by 8 cubic, periodic and stoichiometric cells of 174 atoms, with no surface and no hydrogen of their own. A learned potential cooled each from a melt, at 10 K/ps from 1,900 to 700 K, at no pressure. r²SCAN relaxed the cells to zero pressure, though a cube keeps a shear stress of about 1 GPa, and aged them: it put a vacancy (neutral, and +2) or a proton at each O, or a hydride beside each metal atom, relaxed, undid that and relaxed again, and kept any form that was over 0.04 eV lower with no O–O or metal–metal bond. A wider search can still find lower ones. A sputtered or ALD film isn't made so, and its structure may differ.", "known_errors": "At 30 sites of ten such defects in three compositions, r²SCAN's search was repeated with up to twice the starts and other random shakes. Of their 55 forms, 51 kept their energy within 0.05 eV. The other four differed by 0.3 to 0.5 eV (20 to 35% of r²SCAN's mean gap), two each way, so a search can miss a lower form. The two that fell were among the five traps beside F or Cl, so the level (+1/−1) may well be too high, there by 0.15 eV. In cells four times as large, relaxed again in r²SCAN at the lower cutoff and with no new search, 55 formation energies moved by 0.13 eV, and 39 levels by 0.12 (root mean squares; both about 9% of that gap). Those of charged added O, of two holes and of two trapped electrons moved by up to 0.5. At the same structures, 16 r²SCAN levels differed in VASP by 0.04 eV, and 47 formation energies by 0.08 (root mean squares; 3 and 6% of that gap). At 15 sites this defect's formation energy at +1 was higher there, by 0.13 eV (9%) on average, for a reason that we haven't traced. From each method's conduction edge, 27 two-electron levels of added O, and of N, F or Cl in an O's place, lay on average 0.60 eV higher in r²SCAN than in the RPA with G₀W₀'s edge, and 0.42 higher in HSE06 (20 and 14% of G₀W₀'s gap). DD-PBE0's and HISS's differed from the RPA's by 2 and 4% of it (root mean squares).", "lab_check": "No energy or level of this defect in an amorphous film was compared with a measurement, so those and their trends with composition are unchecked. In crystals, the enthalpies of making ZnCl₂, GaCl₃ and InCl₃ from their metals' oxides and Cl₂, with O₂ given off, were compared with measured ones, at 298 K and with r²SCAN's harmonic modes. HSE06's were 0.06 eV off for each Cl (a root mean square; 25% of these small enthalpies), within our bar of 0.2 eV, r²SCAN's 28%, DD-PBE0's 24% and HISS's 9%. HSE06's changes between metals were off by 12% of the measured changes, within our bar of 50%. None has dispersion, which would lower these open crystals, so errors may cancel there. HSE06's gap of amorphous InGaZnO₄ is 21% under measured ones, and DD-PBE0's and HISS's are 8 to 9% over.", "cell": {"atoms": "Ga60 Zn12 O102", "side_Å": 12.8, "film's_density_g/cm³": 5.2}, "site": "cell 8, site 132 (Ga3), an O that was chosen at random, apart from its cell's others", "that_O_in_the_perfect_film": {"its_metals_(and_how_many_O_each_has)": "Ga at 1.84 Å (4 O), Ga at 1.92 Å (5 O), Ga at 1.96 Å (5 O)", "Bader_charge_e": -1.34, "electron's_potential_energy_over_the_mean_at_O_eV": 0.04, "atoms_within_3.5_Å_of_it_xyz": "O 0.00 0.00 0.00; Ga -1.07 1.09 -1.02; Ga -0.37 -0.99 1.60; Ga 1.83 -0.66 -0.20; O 1.63 -0.92 1.67; O 1.40 -1.96 -1.55; O -0.32 -2.72 0.85; O -2.15 -0.47 2.00; O -0.40 2.76 -1.06; O -2.79 1.06 -0.32; O 2.55 0.44 -1.60; Ga -0.04 -2.92 -0.96; O -1.39 0.49 -2.74"}, "cell's_gap_eV": {"r²SCAN": 2.38, "HSE06": 3.63, "DD-PBE0": 4.95, "HISS": 4.63, "HSE06, relaxed": 3.66}, "calculated_static_permittivity_in_the_correction": 11.0, "charges": [{"charge": "+1", "starting_structures": "21", "it_is": "a chloride ion", "its_anions": [{"atom": "Cl", "its_metals_(and_how_many_O_each_has)": "Ga at 2.35 Å (4 O), Ga at 2.36 Å (4 O), Ga at 2.50 Å (4 O)", "Bader_charge_e": -0.65}], "from_the_chosen_site_Å": 0.56, "film's_change": {"furthest_move": "Ga by 0.76 Å", "move_over_0.5_Å": "2 Ga and 1 O", "bonds_broken": "1 Ga–O", "bonds_made": "1 Ga–O and 1 Zn–O"}, "atoms_within_3.5_Å_xyz": "Cl 0.00 0.00 0.00; Ga -0.43 -1.68 1.59; Ga -1.48 0.99 -1.56; Ga 2.04 -1.41 -0.25; O 1.58 -1.58 1.55; O -0.45 2.45 -1.38; O -2.95 0.54 -0.55; O 2.60 -0.20 -1.63; O -2.22 -1.08 1.85; Ga 0.61 3.10 -0.05; O 1.38 -2.50 -1.63; O 0.55 0.61 3.22; O -0.39 -3.26 0.64; O -1.40 -0.05 -3.05; Zn 2.30 0.01 2.55; O -0.48 3.14 1.45", "its_own_atoms'_wavenumbers_cm⁻¹": [330, 212, 126], "formation_energy_eV": {"r²SCAN": 2.62, "HSE06": 2.97, "DD-PBE0": 3.49, "HISS": 3.48, "HSE06, relaxed": 2.99}, "of_which_the_images'_correction_in_r²SCAN_eV": 0.1, "to_add_for_a_free_energy_eV": {"against": "1 bar of Cl₂ and 0.2 bar of O₂", "100 °C": -0.04}}, {"charge": "−1", "starting_structures": "48, of which 12 shared their charge with a band, or had no bond to hold it", "it_is": "a chloride ion, with two electrons trapped near it", "its_anions": [{"atom": "Cl", "its_metals_(and_how_many_O_each_has)": "Ga at 2.31 Å (4 O), Ga at 2.40 Å (4 O), Ga at 2.70 Å (3 O)", "Bader_charge_e": -0.66}], "trapped_electrons": {"of_the_highest_filled_level": "Ga with 3 O has 22% (and gains 0.79 e), Ga with 4 O has 14% (and gains 0.44 e)", "closest_of_those_metals": "Ga–Ga at 2.46 Å, against 3.03 in the perfect film"}, "from_the_chosen_site_Å": 0.63, "film's_change": {"furthest_move": "O by 1.57 Å", "move_over_0.5_Å": "1 O and 2 Ga", "bonds_broken": "2 Ga–O", "bonds_made": "2 Ga–O"}, "atoms_within_3.5_Å_xyz": "Cl 0.00 0.00 0.00; Ga -1.47 0.92 -1.53; Ga -0.50 -1.78 1.53; Ga 1.85 -1.93 -0.41; O 1.49 -1.70 1.51; O -0.50 2.43 -1.41; O -2.98 0.49 -0.56; O -2.25 -1.08 1.84; O 2.44 -0.59 -1.83; Ga 0.56 3.09 -0.08; O 0.50 0.60 3.13; Zn 2.20 -0.07 2.43; O -1.41 -0.11 -3.04; O -0.67 -3.36 0.61; O -0.53 3.15 1.42; O 2.20 2.64 0.64", "its_own_atoms'_wavenumbers_cm⁻¹": [321, 191, 131], "trapped_electrons'_Kohn–Sham_level_from_the_conduction_edge_eV": {"r²SCAN": -1.06, "HSE06": -1.83, "DD-PBE0": -3.0, "HISS": -2.52, "HSE06, relaxed": -1.82}, "formation_energy_eV": {"r²SCAN": 3.92, "HSE06": 3.84, "DD-PBE0": 3.35, "HISS": 3.76, "HSE06, relaxed": 3.81}, "of_which_the_images'_correction_in_r²SCAN_eV": 0.12, "to_add_for_a_free_energy_eV": {"against": "1 bar of Cl₂ and 0.2 bar of O₂", "100 °C": -0.05}}], "between_the_charges'_forms_in_r²SCAN_Å": {"+1 and −1": 0.1}, "levels_from_the_conduction_edge_eV": {"(+1/−1)": {"r²SCAN": 0.65, "HSE06": 0.43, "DD-PBE0": -0.07, "HISS": 0.14, "HSE06, relaxed": 0.41}}, "stablest_of_these_charges_at_the_conduction_edge,_before_any_hop": {"r²SCAN": "+1", "HSE06": "+1", "DD-PBE0": "−1", "HISS": "+1", "HSE06, relaxed": "+1"}, "those_methods_agree_on_it": false, "formation_energy_of_this_site's_bare_vacancy,_before_any_settling_elsewhere,_by_charge_eV": {"+2": {"r²SCAN": 4.39, "HSE06": 4.7, "DD-PBE0": 5.86, "HISS": 5.76, "HSE06, relaxed": 4.74}, "0": {"r²SCAN": 4.59, "HSE06": 4.41, "DD-PBE0": 4.51, "HISS": 4.77, "HSE06, relaxed": 4.4}}, "energy_of_filling_it_from_½Cl₂,_with_electrons_at_the_conduction_edge_eV": {"from charge 0 to +1": {"r²SCAN": -1.97, "HSE06": -1.44, "DD-PBE0": -1.02, "HISS": -1.29, "HSE06, relaxed": -1.41}, "from charge +2 to +1": {"r²SCAN": -1.77, "HSE06": -1.73, "DD-PBE0": -2.38, "HISS": -2.28, "HSE06, relaxed": -1.76}}, "if_it_parts_into_that_vacancy_and_a_distant_ion": {"added_ions_compared_in_this_cell": 1, "formation_energy_of_the_lowest_at_−1_eV": {"r²SCAN": -1.16, "HSE06": -1.11, "DD-PBE0": -1.77, "HISS": -1.73, "HSE06, relaxed": -1.13}, "its_sum_with_the_neutral_vacancy's_eV": {"r²SCAN": 3.43, "HSE06": 3.3, "DD-PBE0": 2.74, "HISS": 3.05, "HSE06, relaxed": 3.28}, "that_sum_over_the_searched_form_at_−1_eV": {"r²SCAN": -0.49, "HSE06": -0.54, "DD-PBE0": -0.61, "HISS": -0.71, "HSE06, relaxed": -0.54}, "level_(+1/−1)_with_that_sum,_from_the_conduction_edge_eV": {"r²SCAN": 0.4, "HSE06": 0.16, "DD-PBE0": -0.37, "HISS": -0.22, "HSE06, relaxed": 0.14}}, "notes": ["At charge +1, this is the form into which it settled while its hops were searched, 0.07 eV under the first search's lowest in r²SCAN. ", "In r²SCAN, HSE06, HISS and relaxed HSE06 it's a shallow donor here, unless the ion can leave its site behind, and this form at −1 is at most metastable."], "note_on_the_runs": "A run of rough relaxations has up to four, with the time of all and the steps of the longest.", "run_times": ["rough r²SCAN relaxations of a search, in our DFT code, 25 runs (174 atoms): 65 to 1,937 s each on 4 vCPUs (AMD EPYC, AMD EPYC 9755, Intel Xeon).", "relaxations with a learned potential, and not DFT (174 atoms): 7 s on one shared H100.", "r²SCAN relaxation and single point, in our DFT code, 5 runs (174 atoms): 141 to 375 s each on 8 vCPUs (AMD EPYC, AMD EPYC 9755, Intel Xeon).", "single points in HSE06, DD-PBE0, HISS, with the search for lower states, in our DFT code, 4 runs (174 atoms): 38 to 43 s each on one H100.", "HSE06 relaxation and single point, in our DFT code, 4 runs (174 atoms): 21 to 32 s each on one H100.", "r²SCAN force constants by finite differences, in our DFT code, 4 runs (174 atoms): 301 to 403 s each on 8 vCPUs (AMD EPYC, AMD EPYC 9755, Intel Xeon).", "the molecule Cl₂ in each method, with its modes, in our DFT code (2 atoms): 144 s on 8 vCPUs (AMD EPYC).", "the molecule O₂ in each method, in our DFT code (2 atoms): 44 s on one H200.", "single points in r²SCAN, HSE06, DD-PBE0, HISS, with the search for lower states, in our DFT code (174 atoms): 127 s on one H100.", "single points in HSE06, with the search for lower states, in our DFT code (174 atoms): 49 s on one H100."]}